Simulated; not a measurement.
{"formula": "MnCo8", "space_group": "I4/mmm", "property": "magnetic moments under pressure", "method": {"name": "r²SCAN, from cells of slightly less and more volume with the shape and atoms relaxed, at 0 K", "program": "dft", "known_error": "In our tests of r²SCAN on three strongly magnetic metals, the net moment's fall with pressure was within 12% of the measured one in two of them, but three times too small in YFe₂, and in 29 crystals whose d ln m/d ln V was 1 or more, another meta-GGA found no magnetic order in half, and typically differed by a factor of two in the rest."}, "notes": ["The remaining notes are on the crystal's structure and ground state.", "r²SCAN puts the magnetic metals Cr, Fe and Co too low in energy beside many of their compounds, so one that has been made can seem unstable, most of all where that element is among its competing phases.", "r²SCAN can give a metal moments that are too large, or that the real one lacks, and can choose the wrong order."], "structure": {"cell": {"a": 7.516, "c": 3.552}, "sites": [["Mn", "2a", 0, 0, 0], ["Co", "8h", 0.3273, 0.3273, 0], ["Co", "8i", 0.34, 0, 0]], "relaxed_in": "r²SCAN", "starting_structure": "a calculated one from the Alexandria database"}, "values": {"log_moment_slope_with_log_volume": 0.48, "hydrostatic_bulk_modulus_GPa": 191}, "ground_state": {"method": "r²SCAN", "program": "dft", "energy_above_hull_meV_per_atom": 44, "magnetic_order": "ferromagnetic"}, "notes_on_the_results": {"notes": ["With 2% less and more volume (steps of 0.02 in ln V), and the shape and atoms relaxed, in the same magnetic order, the pressure changes by +4.04 and −3.58 GPa, which is a bulk modulus of 191 GPa. Each 1% of volume changes a by 0.30% and c by 0.40%.", "The integral of the spin density's size, which is 2.24 μB per atom, changes by −0.90% when squeezed and by +1.03% when stretched, so d ln m/d ln V is 0.48. The net moment changes by −0.145 and +0.176 μB per formula unit."]}, "run_times": {"this_property": ["r²SCAN relaxation in a fixed cell, 7 runs (9 atoms, 1,029 k-points, spin-polarised): from 15 s (1 step) to 26 s (3 steps) on 16 vCPUs (AMD EPYC), summing to 2.5 min."]}}